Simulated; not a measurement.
{"formula": "LaMg4Ni2", "space_group": "P4_2/mnm", "property": "relaxed structure and formation energy", "method": {"name": "r²SCAN", "program": "dft", "known_error": "On alloys and other crystals with few anions or none in our tests, it missed measured formation enthalpies by 0.05 eV per atom and volumes by 1.5% on average. Its competing phases and elements may have used any of our builds. Put on one zero, their energies agreed within 0.13 meV per atom in nine of ten, but about one magnetic run in fifty ended in another state."}, "notes": ["A learned potential took the relaxation's first steps, and DFT finished it. No distortion of lower symmetry was looked for, except any that an order of spins or orbitals brings, so the crystal may be unstable against one.", "The hull is built from a list of measured and predicted phases of these elements, in the same method. Most of those were relaxed by a learned potential and then loosely by DFT, which in a few left the potential's cell as it was.", "In our tests the cohesive energies of 22 transition metals missed by 0.4 eV per atom on average, and a compound carries its elements' errors in proportion.", "The states at the Fermi level are averaged over about 0.1 eV.", "The formation energy is relative to double hcp La, hcp Mg and ferromagnetic fcc Ni.", "Our list of phases has no other structure of this formula, so none was compared."], "values": {"formation_energy_eV_per_atom": -0.126, "energy_above_hull_meV_per_atom": 46, "cohesive_energy_eV_per_atom": 2.99, "band_gap_eV": 0.0, "states_at_fermi_level_per_eV_per_atom": 0.5, "unenhanced_sommerfeld_coefficient_mJ_per_K2_per_mol_of_atoms": 1.17, "density_g_per_cm3": 4.19, "volume_Å3_per_atom": 20.02, "magnetic_order": "none", "dimensions_of_bonding": 3, "is_polar": false, "nearest_neighbours_Å": {"Mg–Ni": 2.68, "La–Ni": 2.84}, "neighbours": {"La": "4 Ni at 2.84 Å, 8 Mg at 3.56 Å and 2 La at 3.64 Å", "Mg": "3 Ni (2 at 2.68 and 1 at 2.80 Å), 6 Mg (1 at 2.89, 4 at 3.02 and 1 at 3.41 Å) and 2 La at 3.56 Å", "Ni": "6 Mg (4 at 2.68 and 2 at 2.80 Å) and 2 La at 2.84 Å"}, "shortest_distances_of_other_pairs_Å": {"Ni–Ni": 3.64}, "lowest_mixture_of_other_formulas": [{"formula": "LaMg2Ni", "space_group": "Cmcm", "share_of_atoms": 0.571, "formation_energy_eV_per_atom": -0.208, "structure_is_from": "the Materials Project"}, {"formula": "Mg2Ni", "space_group": "P6_222", "share_of_atoms": 0.429, "formation_energy_eV_per_atom": -0.123, "structure_is_from": "the Materials Project"}], "energy_above_that_mixture_meV_per_atom": 46}, "structure": {"cell": {"a": 8.773, "c": 3.641}, "sites": [["La", "2a", 0, 0, 0], ["Mg", "8i", 0.1658, 0.6008, 0], ["Ni", "4f", 0.3242, 0.3242, 0]], "relaxed_in": "r²SCAN", "before_relaxation": {"source": "a calculated one from the Alexandria database", "space_group": "P4_2/mnm", "cell": {"a": 8.593, "c": 3.864}, "sites": [["La", "2a", 0, 0, 0], ["Mg", "8i", 0.1651, 0.5979, 0], ["Ni", "4f", 0.317, 0.317, 0]]}}, "notes_on_the_results": {"notes": ["No lower state came from starting with parallel or opposed spins."]}, "run_times": {"relaxation_and_ground_state": ["The learned potential PET-OMat, first guess at the structure, which DFT may not use (14 atoms): 8 s on 4 vCPUs (AMD EPYC).", "r²SCAN single point, 12 runs: from 10 s (14 atoms, 112 k-points, light settings) to 80 s (28 atoms, 54 k-points, spin-polarised, light settings) on 4 vCPUs, summing to 5.2 min.", "r²SCAN relaxation, 2 runs (14 atoms, 5 steps): 20 s (126 k-points) and 51 s (288 k-points) on 4 vCPUs.", "r²SCAN single point with band energies (14 atoms, 192 k-points, bands at 90 k-points): 14 s on 16 vCPUs (AMD EPYC).", "Together these used 30 vCPU-minutes."]}}